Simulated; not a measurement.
{"formula": "PbSnTe2", "space_group": "P4/mmm", "property": "a calculation that gave no result", "of": {"calculation": "band gap's change with temperature"}, "method": {"name": "the non-adiabatic theory of Allen, Heine and Cardona, with r²SCAN's electrons and harmonic phonons from displaced atoms in a supercell", "program": "dft"}, "notes": ["The remaining notes are on the crystal's structure and ground state.", "Without spin–orbit coupling, the gap in r²SCAN+rVV10 of a compound of Pb, Bi or Po can be far wider than the real one, as it is in PbTe and Bi₂Te₃.", "With spin–orbit coupling a gap in r²SCAN+rVV10 is usually too narrow, so it needn't be nearer the real one than the gap without."], "structure": {"cell": {"a": 4.537, "c": 6.414}, "sites": [["Pb", "1a", 0, 0, 0], ["Sn", "1d", 0.5, 0.5, 0.5], ["Te", "1b", 0, 0, 0.5], ["Te", "1c", 0.5, 0.5, 0]], "relaxed_in": "r²SCAN+rVV10", "starting_structure": "an ordered model of a disordered alloy, made by putting other elements into a structure from the Materials Project or the Crystallography Open Database and relaxing it with the learned potential PET-OMat"}, "ground_state": {"method": "r²SCAN+rVV10", "program": "dft", "energy_above_hull_meV_per_atom": 8, "magnetic_order": "none"}, "notes_on_the_results": {"notes": ["The long polar waves need the crystal's Born charges, which couldn't be had. In r²SCAN the least direct gap is under 0.3 eV, which is too small for us to rely on the response to a field."]}, "run_times": {"this_calculation": ["r²SCAN single point (4 atoms, 256 k-points): 3 s on 4 vCPUs (AMD EPYC 9R05).", "r²SCAN DFPT permittivity and Born charges with their ground state (4 atoms, 256 k-points, 1,372-point k-mesh for the density and further k-points of its own for the field's response): 3.1 min on 4 vCPUs (AMD EPYC).", "The learned potential PET-OMAD, relaxation, and quasi-harmonic phonons in supercells (4-atom unit cell): 81 s on 4 vCPUs (AMD EPYC).", "Together these used 18 vCPU-minutes."]}}